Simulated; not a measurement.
{"formula": "C16H18O2S", "space_group": "P2_1", "property": "orbital make-up of the electronic states", "method": {"name": "r²SCAN+rVV10, with Löwdin's projections of the states", "program": "our DFT code", "known_error": "In our tests on 61 crystals, our DFT code and VASP agreed within 0.05 eV on a centre and 1 point on a share nine times in ten, but another choice of orbitals often changes a share by 10 to 60% of itself, and typically moves a centre by 0.1 eV, or by 0.3 for an early metal's d and 0.7 for a metal's p."}, "notes": ["Our DFT code projects the states on free atoms' orbitals, made orthogonal by Löwdin's method, and our own script averages over energy, so counts and shares are approximate.", "A shell's centre is the mean energy of the middle 80% of its filled states, over all its element's atoms, and its marks are the means around their 10% and 90% points. Its count includes its share of the bonds, so a formally empty shell has one too.", "What a shell has below the lowest energy that is counted, as in the 2s bands of N, O and F, is left out, so its count can be short.", "Energies are from the valence-band top, and states are counted down to −12 eV. A shell may have gaps between its marks, so its centre is a mean and needn't be a level. Weight in a distant band can pull a mark far out, and the centre too.", "The shares of the highest filled and the lowest empty state are means over any states that are degenerate with them. Those within 0.3 eV can differ, since a flatter band nearby can outweigh that state.", "The rest of the states lies in shells that aren't named, such as most elements' outer s, or in no orbital, as between the atoms.", "The remaining notes are on the crystal's structure and ground state.", "In a crystal of molecules, the gap in r²SCAN+rVV10 was typically 35 to 45% narrower than by G₀W₀ in our tests."], "caution": "The crystal's structure or ground state is in some doubt; see the notes after the results.", "values": {"filled_shells": {"C 2p": {"electrons_per_atom": 2.8, "centre_eV": -4.98, "lower_mark_eV": -9.1, "upper_mark_eV": -1.3}, "H 1s": {"electrons_per_atom": 0.7, "centre_eV": -5.52, "lower_mark_eV": -9.6, "upper_mark_eV": -3.0}, "O 2p": {"electrons_per_atom": 4.2, "centre_eV": -4.74, "lower_mark_eV": -8.2, "upper_mark_eV": -1.3}, "S 3p": {"electrons_per_atom": 4.1, "centre_eV": -2.19, "lower_mark_eV": -6.5, "upper_mark_eV": 0.0}}, "shares_within_0.3_eV_of_the_valence_band_top_percent": {"C 2p": 45, "S 3p": 39, "O 2p": 12, "H 1s": 2, "the rest": 2}, "shares_within_0.3_eV_of_the_conduction_band_bottom_percent": {"C 2p": 86, "H 1s": 2, "S 3p": 1, "the rest": 10}, "shares_of_the_highest_filled_state_percent": {"S 3p": 62, "C 2p": 27, "O 2p": 6, "H 1s": 2, "the rest": 3}, "shares_of_the_lowest_empty_state_percent": {"C 2p": 86, "H 1s": 2, "S 3p": 1, "the rest": 11}}, "structure": {"cell": {"a": 8.309, "b": 5.207, "c": 16.218, "beta": 105.15}, "sites": [["C", "2a", -0.0332, 0, 0.2669], ["C", "2a", 0.1574, 0.3537, 0.5791], ["C", "2a", 0.1606, 0.0422, 0.9842], ["C", "2a", 0.1714, 0.3689, 0.4961], ["C", "2a", 0.1934, 0.0541, 0.905], ["C", "2a", 0.2135, 0.5264, 0.7302], ["C", "2a", 0.2342, 0.5346, 0.6408], ["C", "2a", 0.2242, 0.2302, 0.0455], ["C", "2a", 0.2642, 0.5669, 0.4726], ["C", "2a", 0.2928, 0.2505, 0.8859], ["C", "2a", 0.253, 0.3901, 0.1849], ["C", "2a", 0.3282, 0.7278, 0.6166], ["C", "2a", 0.3442, 0.7459, 0.5334], ["C", "2a", 0.3203, 0.4306, 0.0267], ["C", "2a", 0.3556, 0.437, 0.9475], ["C", "2a", 0.3653, 0.7729, 0.3657], ["H", "2a", -0.0219, 0.0013, 0.2013], ["H", "2a", 0.0216, 0.8219, 0.2971], ["H", "2a", 0.0381, 0.1618, 0.3011], ["H", "2a", 0.0858, 0.1974, 0.596], ["H", "2a", 0.086, 0.8884, 0], ["H", "2a", 0.11, 0.2287, 0.4489], ["H", "2a", 0.142, 0.9089, 0.8575], ["H", "2a", 0.2675, 0.7016, 0.7632], ["H", "2a", 0.2067, 0.5825, 0.1638], ["H", "2a", 0.2127, 0.3365, 0.2411], ["H", "2a", 0.3185, 0.9614, 0.3782], ["H", "2a", 0.388, 0.8708, 0.6632], ["H", "2a", 0.3521, 0.7523, 0.2975], ["H", "2a", 0.3697, 0.5803, 0.0726], ["H", "2a", 0.4172, 0.8997, 0.5168], ["H", "2a", 0.3893, 0.3898, 0.2003], ["H", "2a", 0.4334, 0.59, 0.934], ["H", "2a", 0.4969, 0.7579, 0.4001], ["O", "2a", 0.1853, 0.2035, 0.1213], ["O", "2a", 0.27, 0.5711, 0.3894], ["S", "2a", 0.3421, 0.2562, 0.7861]], "relaxed_in": "r²SCAN+rVV10", "starting_structure": "a measured one from the Crystallography Open Database"}, "ground_state": {"method": "r²SCAN+rVV10", "program": "our DFT code", "energy_above_hull_meV_per_atom": 170, "magnetic_order": "none"}, "notes_on_the_results": {"notes": ["The remaining notes are on the crystal's structure and ground state.", "The crystal's relaxation moved far from the starting structure.", "Its volume ends 6% smaller than in the measured structure from which it began. The calculation leaves out thermal and zero-point expansion."]}, "run_times": {"this_property": ["Our DFT code, r²SCAN+rVV10 single point with density of states (74 atoms, 45 k-points, 308-point k-mesh for the density of states): 12 min on 16 vCPUs (Intel Xeon)."]}}